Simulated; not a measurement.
{"film": "amorphous In–Ga–Zn oxide (In:Ga:Zn = 4:2:3)", "defect": "one N in place of an O", "series": "N atoms in place of O in amorphous In–Ga–Zn oxide (In:Ga:Zn = 4:2:3), from site to site", "method": "Plane-wave PAW DFT in our DFT code, at the one k-point (¼, ¼, ¼) and at the film's own fixed lattice. r²SCAN found the structures, with the middle of a smooth cutoff at 330 eV in the searches and then at 540 eV. HSE06, DD-PBE0 and HISS are single points at those structures, at 510 eV. DD-PBE0 has 1/ε∞ = 0.267 of exact exchange, by the film's calculated ε∞, and HISS is a double range-separated hybrid. An even number of electrons was relaxed without spin, and then tested for a lower magnetic state in r²SCAN, but not in the hybrids. \"HSE06, relaxed\" is no single point, but has each structure converged again in HSE06. At each charge DFT relaxed starting structures about the site. Where a first round of those gave a form of the wanted sort, with an even number of electrons, a learned potential proposed more. The lowest form of that sort was taken, which needn't be the lowest in the cell. Where hops were searched, it then settled, step by step, into any lower minimum that it reaches with its charge kept, either over less than 0.2 eV or, if that minimum is no hop away, by a way no higher than its lowest hop. The film wasn't annealed about it. At −1 it's the ion N³⁻ at the chosen O's site, or within 2.5 Å of it. At 0 that N has one hole, and at +1 it's bonded to a neighbouring O, wherever the two then lie. A lone N with two holes, or one that is bonded to several O, wasn't searched. A single hole counts as trapped if two atoms have at least 0.45 of its spin in r²SCAN, by Hirshfeld's moments. r²SCAN tends to spread a hole, and to distort the film too little about it. It may find none where a hybrid would, and the hybrids' single points may bind one too weakly. That, or a missed form, would make the correlation energy U too low. A formation energy has the Fermi level at the same method's conduction edge, counts N from ½N₂ and O from ½O₂ at rest, and has Kumagai and Oba's correction for a charge's images. A level (q/q′) is the Fermi level at which those charges' lowest forms tie. Unless they say otherwise, levels are counted from the same method's conduction edge in the perfect cell, with its atoms at rest, so a positive one is in the band. The valence edge is that cell's highest filled level, and a level under it means that the holes would rather be in the band. Two charges' forms may lie at different places, and what is calculated from both then includes the energy of that move. The edges are from a 2×2×2 mesh through Γ. Electrons that spread over more than a quarter of the atoms are the band's, and give no value. Atoms' charges and spins, lengths and harmonic wavenumbers are r²SCAN's, the last with all but the defect's own atoms held. A free energy adds the ideal gases, those atoms' modes and an O₂'s spin states, less the chosen O's three modes for each O of the film that those atoms include or replace, and no other change in the film's vibrations or edges. To see whether the glass itself had relaxed, each of r²SCAN's forms was undone and relaxed, which can miss a gain. A form one hop away wasn't, and may include one. It's the end of a hop that was recorded, and others may end lower. In, Ga and Zn count as bonded to O, F or N within 2.65, 2.35 and 2.5 Å, and to Cl within 0.35 more. Two anions are bonded within 2.1 Å, or 2.3 with Cl. A metal's count of O leaves out an added O₂. Its bond to O is broken or made if it passes that length by 0.15 Å on both sides. Coordinates are in Å from the middle of the defect's anions, or from the O that has most of a lone hole, as are a form's distances to the chosen site and to other forms. The film's change leaves out any atom that is added or taken out, with its bonds.", "film's_making": "The film is modelled by 6 cubic, periodic and stoichiometric cells of 168 atoms, with no surface and no hydrogen of their own. A learned potential cooled each from a melt, at 10 K/ps from 1,900 to 700 K, at no pressure. 2 more of this film's cells were dropped for beginning to crystallise. r²SCAN relaxed the cells to zero pressure, though a cube keeps a shear stress of about 1 GPa, and aged them: it put a vacancy (neutral, and +2) or a proton at each O, or a hydride beside each metal atom, relaxed, undid that and relaxed again, and kept any form that was over 0.04 eV lower with no O–O or metal–metal bond. A wider search can still find lower ones. A sputtered or ALD film isn't made so, and its structure may differ.", "known_errors": "At 30 sites of ten such defects in three compositions, r²SCAN's search was repeated with up to twice the starts and other random shakes. Of their 55 forms, 51 kept their energy within 0.05 eV. The other four differed by 0.3 to 0.5 eV (20 to 35% of r²SCAN's mean gap), two each way, so a search can miss a lower form. In cells four times as large, relaxed again in r²SCAN at the lower cutoff and with no new search, 55 formation energies moved by 0.13 eV, and 39 levels by 0.12 (root mean squares; both about 9% of that gap). Those of charged added O, of two holes and of two trapped electrons moved by up to 0.5. At the same structures, 16 r²SCAN levels differed in VASP by 0.04 eV, and 47 formation energies by 0.08 (root mean squares; 3 and 6% of that gap). From each method's conduction edge, 27 two-electron levels of added O, and of N, F or Cl in an O's place, lay on average 0.60 eV higher in r²SCAN than in the RPA with G₀W₀'s edge, and 0.42 higher in HSE06 (20 and 14% of G₀W₀'s gap). DD-PBE0's and HISS's differed from the RPA's by 2 and 4% of it (root mean squares).", "lab_check": "No energy or level of this defect in an amorphous film was compared with a measurement, so those and their trends with composition are unchecked. In crystals, the enthalpies of making Zn₃N₂, GaN and InN from their metals' oxides and N₂, with O₂ given off, were compared with measured ones, at 298 K and with r²SCAN's harmonic modes. HSE06's were 8% too low (0.39 eV for each N; a root mean square), which misses our bar of 0.2 eV, DD-PBE0's 8%, r²SCAN's 6% and HISS's 3%. HSE06's changes between metals were off by 22% of the measured changes, within our bar of 50%. In crystalline ZnO, the (0/−1) level's depth under the conduction edge was compared with a measured optical threshold. HSE06's was 45% too shallow (0.95 eV), which misses our bar of 0.3 eV, r²SCAN's 72%, DD-PBE0's 30% and HISS's 27%, though a threshold can overstate a level's depth. There HSE06 puts most of the neutral form's hole on N, as is observed. The level's change between oxides is unchecked. HSE06's gap of amorphous InGaZnO₄ is 21% under measured ones, and DD-PBE0's and HISS's are 8 to 9% over.", "cell": {"atoms": "In32 Ga16 Zn24 O96", "side_Å": 12.96, "film's_density_g/cm³": 6.04}, "site": "cell 4, site 127 (In3Zn), an O that was chosen at random, apart from its cell's others", "that_O_in_the_perfect_film": {"its_metals_(and_how_many_O_each_has)": "Zn at 2.08 Å (5 O), In at 2.11 Å (6 O), In at 2.18 Å (6 O), In at 2.21 Å (6 O)", "Bader_charge_e": -1.29, "electron's_potential_energy_over_the_mean_at_O_eV": 0.21, "atoms_within_3.5_Å_of_it_xyz": "O 0.00 0.00 0.00; Zn -1.98 0.62 -0.04; In 1.98 0.72 0.01; In -0.11 -0.78 2.03; In 0.55 -1.87 -1.04; O -2.18 -1.07 1.15; O -0.15 -2.67 0.90; O 1.33 1.59 -2.01; O 2.53 -1.31 -0.54; O 2.05 -0.53 1.98; O -0.08 1.41 2.71; O -1.98 1.70 -1.67; Zn -0.33 2.70 -1.64; O -0.13 -1.19 -2.95; Ga 0.50 2.84 1.69; O 2.14 2.41 1.12; Ga -2.07 -2.79 0.37; O -2.59 1.80 1.52"}, "cell's_gap_eV": {"r²SCAN": 1.03, "HSE06": 2.09, "DD-PBE0": 2.94, "HISS": 3.02, "HSE06, relaxed": 2.14}, "calculated_static_permittivity_in_the_correction": 13.1, "charges": [{"charge": "+1", "starting_structures": "33, of which 5 shared their charge with a band, or had no bond to hold it", "it_is": "N bonded to an O", "bonds": ["O–N at 1.536 Å"], "its_anions": [{"atom": "O", "its_metals_(and_how_many_O_each_has)": "Ga at 1.94 Å (5 O), In at 2.42 Å (6 O), In at 2.60 Å (5 O)", "Bader_charge_e": -0.93}, {"atom": "N", "its_metals_(and_how_many_O_each_has)": "Zn at 2.03 Å (4 O), In at 2.16 Å (5 O), In at 2.17 Å (5 O)", "Bader_charge_e": -0.89}], "from_the_chosen_site_Å": 1.88, "film's_change": {"furthest_move": "O by 0.64 Å", "move_over_0.5_Å": "3 O and 1 Ga", "bonds_broken": "1 In–O and 1 Ga–O", "bonds_made": "1 In–O and 1 Ga–O"}, "atoms_within_3.5_Å_xyz": "O -0.02 0.39 0.66; N 0.02 -0.39 -0.66; Ga 1.02 1.98 0.23; In 0.01 -2.20 0.54; Zn -1.88 -0.49 -1.39; In 2.10 -0.46 -1.23; O -0.14 2.46 -1.21; O -2.72 0.62 0.13; In -1.99 -0.12 1.96; O 2.62 1.08 0.13; O 2.16 -1.84 0.61; O -2.02 -2.37 -0.40; O -1.01 -2.01 2.26; Zn -2.12 2.31 -0.57; O 0.77 2.61 1.94; Zn -0.23 1.45 -3.01; Ga 0.86 1.18 3.13", "its_own_atoms'_wavenumbers_cm⁻¹": [748, 620, 480, 473, 300, 263], "highest_filled_Kohn–Sham_level,_where_it's_over_the_valence_edge_and_lies_at_the_defect,_from_the_conduction_edge_eV": {"r²SCAN": -0.66, "HSE06": -1.64, "DD-PBE0": -2.49, "HISS": -2.49, "HSE06, relaxed": -1.58}, "formation_energy_eV": {"r²SCAN": 5.69, "HSE06": 5.79, "DD-PBE0": 6.2, "HISS": 6.51, "HSE06, relaxed": 5.81}, "of_which_the_images'_correction_in_r²SCAN_eV": 0.1, "to_add_for_a_free_energy_eV": {"against": "1 bar of N₂ and 0.2 bar of O₂", "100 °C": -0.07}}, {"charge": "0", "starting_structures": "7, of which 1 shared their charge with a band, or had no bond to hold it", "its_anions": [{"atom": "N", "its_metals_(and_how_many_O_each_has)": "Zn at 2.00 Å (4 O), In at 2.17 Å (5 O), In at 2.20 Å (5 O), In at 2.36 Å (5 O)", "Bader_charge_e": -1.19, "spin": 0.68}], "atoms_with_at_least_0.1_of_the_hole's_spin": [{"atom": "N", "its_metals_(and_how_many_O_each_has)": "Zn at 2.00 Å (4 O), In at 2.17 Å (5 O), In at 2.20 Å (5 O), In at 2.36 Å (5 O)", "Bader_charge_e": -1.19, "spin": 0.68, "is_the_defect's_own_atom": true}], "from_the_chosen_site_Å": 0.18, "film's_change": {"furthest_move": "O by 0.14 Å"}, "atoms_within_3.5_Å_xyz": "N 0.00 0.00 0.00; Zn -1.90 0.64 0.09; In 2.06 0.67 0.19; In 0.65 -1.87 -0.97; In -0.05 -0.79 2.23; O -2.09 -1.10 1.38; O 1.36 1.55 -1.87; O -0.04 -2.62 1.04; O 2.63 -1.36 -0.40; O 2.10 -0.56 2.13; O -1.96 1.75 -1.57; Zn -0.27 2.70 -1.50; O -0.01 1.38 2.84; O -0.03 -1.26 -2.94; Ga 0.56 2.82 1.82; Ga -1.97 -2.78 0.51", "formation_energy_eV": {"r²SCAN": 4.85, "HSE06": 4.96, "DD-PBE0": 4.98, "HISS": 5.13, "HSE06, relaxed": 4.96}}, {"charge": "−1", "starting_structures": "21", "it_is": "a nitride ion", "its_anions": [{"atom": "N", "its_metals_(and_how_many_O_each_has)": "Zn at 1.97 Å (4 O), In at 2.10 Å (5 O), In at 2.14 Å (5 O), In at 2.16 Å (5 O)", "Bader_charge_e": -1.52}], "from_the_chosen_site_Å": 0.06, "film's_change": {"furthest_move": "O by 0.18 Å"}, "atoms_within_3.5_Å_xyz": "N 0.00 0.00 0.00; Zn -1.88 0.59 -0.05; In 1.98 0.70 0.05; In -0.08 -0.80 1.99; In 0.57 -1.82 -1.02; O -2.19 -1.21 1.30; O -0.13 -2.77 0.92; O 1.37 1.61 -2.05; O 2.61 -1.36 -0.51; O 2.12 -0.57 2.04; Zn -0.29 2.64 -1.61; O -0.04 1.47 2.77; O -2.01 1.76 -1.70; O -0.07 -1.25 -3.03; Ga 0.60 2.85 1.72; O -2.58 1.75 1.54; O 2.25 2.37 1.23", "its_own_atoms'_wavenumbers_cm⁻¹": [660, 515, 481], "highest_filled_Kohn–Sham_level,_where_it's_over_the_valence_edge_and_lies_at_the_defect,_from_the_conduction_edge_eV": {"r²SCAN": -0.44, "HSE06": -1.34, "DD-PBE0": -2.17, "HISS": -2.09, "HSE06, relaxed": -1.41}, "formation_energy_eV": {"r²SCAN": 4.53, "HSE06": 4.3, "DD-PBE0": 3.96, "HISS": 4.17, "HSE06, relaxed": 4.26}, "of_which_the_images'_correction_in_r²SCAN_eV": 0.12, "to_add_for_a_free_energy_eV": {"against": "1 bar of N₂ and 0.2 bar of O₂", "100 °C": -0.05}}], "between_the_charges'_forms_in_r²SCAN_Å": {"+1 and 0": 2.0, "+1 and −1": 1.9, "0 and −1": 0.1}, "levels_from_the_conduction_edge_eV": {"(+1/−1)": {"r²SCAN": -0.58, "HSE06": -0.75, "DD-PBE0": -1.12, "HISS": -1.17, "HSE06, relaxed": -0.78}, "(+1/0)": {"r²SCAN": -0.84, "HSE06": -0.83, "DD-PBE0": -1.22, "HISS": -1.37, "HSE06, relaxed": -0.85}, "(0/−1)": {"r²SCAN": -0.32, "HSE06": -0.67, "DD-PBE0": -1.02, "HISS": -0.96, "HSE06, relaxed": -0.7}}, "those_levels_over_the_valence_edge_eV": {"(+1/−1)": {"r²SCAN": 0.45, "HSE06": 1.34, "DD-PBE0": 1.82, "HISS": 1.85, "HSE06, relaxed": 1.36}, "(+1/0)": {"r²SCAN": 0.19, "HSE06": 1.26, "DD-PBE0": 1.73, "HISS": 1.64, "HSE06, relaxed": 1.29}, "(0/−1)": {"r²SCAN": 0.71, "HSE06": 1.42, "DD-PBE0": 1.92, "HISS": 2.06, "HSE06, relaxed": 1.43}}, "correlation_energy_U,_the_second_electron's_level_less_the_first's_eV": {"r²SCAN": 0.53, "HSE06": 0.16, "DD-PBE0": 0.19, "HISS": 0.42, "HSE06, relaxed": 0.15}, "stablest_of_these_charges_at_the_conduction_edge,_before_any_hop": {"r²SCAN": "−1", "HSE06": "−1", "DD-PBE0": "−1", "HISS": "−1", "HSE06, relaxed": "−1"}, "those_methods_agree_on_it": true, "formation_energy_of_this_site's_bare_vacancy,_before_any_settling_elsewhere,_by_charge_eV": {"+2": {"r²SCAN": 3.28, "HSE06": 3.45, "DD-PBE0": 4.23, "HISS": 4.5, "HSE06, relaxed": 3.5}, "0": {"r²SCAN": 3.78, "HSE06": 3.6, "DD-PBE0": 3.68, "HISS": 4.14, "HSE06, relaxed": 3.57}}, "energy_of_filling_it_from_½N₂,_with_electrons_at_the_conduction_edge_eV": {"from charge 0 to −1": {"r²SCAN": 0.75, "HSE06": 0.69, "DD-PBE0": 0.27, "HISS": 0.03, "HSE06, relaxed": 0.68}, "from charge +2 to −1": {"r²SCAN": 1.25, "HSE06": 0.85, "DD-PBE0": -0.27, "HISS": -0.33, "HSE06, relaxed": 0.76}}, "note_on_the_runs": "A run of rough relaxations has up to four, with the time of all and the steps of the longest.", "run_times": ["rough r²SCAN relaxations of a search, in our DFT code, 31 runs (168 atoms): 61 to 1,752 s each on 4 vCPUs (AMD EPYC, Intel Xeon).", "relaxations with a learned potential, and not DFT, 2 runs (168 atoms): 5 to 6 s each on one shared H100.", "r²SCAN relaxation and single point, in our DFT code, 3 runs (168 atoms): 257 to 881 s each on 8 vCPUs (Intel Xeon).", "single points in HSE06, DD-PBE0, HISS, with the search for lower states, in our DFT code, 3 runs (168 atoms): 45 to 106 s each on one H100.", "HSE06 relaxation and single point, in our DFT code, 3 runs (168 atoms): 28 to 51 s each on one H100.", "r²SCAN force constants by finite differences, in our DFT code, 3 runs (168 atoms): 205 to 1,166 s each on 8 vCPUs (AMD EPYC, Intel Xeon).", "the molecule N₂ in each method, with its modes, in our DFT code (2 atoms): 489 s on 8 vCPUs (Intel Xeon).", "the molecule O₂ in each method, in our DFT code (2 atoms): 291 s on 8 vCPUs (AMD EPYC).", "rough r²SCAN relaxations of a search, in our DFT code (168 atoms): 78 s on 8 vCPUs (AMD EPYC).", "r²SCAN relaxation and single point, in our DFT code (168 atoms): 13 s on one H200.", "single points in HSE06, DD-PBE0, HISS, with the search for lower states, in our DFT code (168 atoms): 37 s on one H200.", "HSE06 relaxation and single point, in our DFT code (168 atoms): 28 s on one H200.", "single points in r²SCAN, HSE06, DD-PBE0, HISS, with the search for lower states, in our DFT code (168 atoms): 120 s on one H200.", "single points in HSE06, with the search for lower states, in our DFT code (168 atoms): 39 s on one H200."]}